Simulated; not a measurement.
{"material": "amorphous SiO₂/largely crystalline HfO₂ with an oxide layer of 75% Ag and 25% B", "family": "dipole layers between amorphous silica and largely crystalline hafnia", "design": {"dopant": "B", "codopant": "Ag", "share": 75}, "added_cations_1e14_per_cm2": {"Ag": 5.44, "B": 1.81}, "method": "Learned potentials made this structure. NEP89 quenched the two films, and PET-MAD relaxed them, and then, with every mass set to 25 u, melted the middle of the stack at 5000 K, held it at 3200 K for 4.5 ps, cooled it to 1400 K in 9 ps and then to 100 K, and relaxed it. r²SCAN at 500 eV (PAW, Γ point, dipole correction) then relaxed it for up to 12 steps, towards 0.12 eV/Å. Atoms tagged 0 stayed where the potentials put them, and those tagged 2 moved as one body. The undoped stacks' and crystalline oxides' values were calculated beforehand in the DFT code, with the same PAW files. A threshold shift is the vacuum step of a blank, which is the same stack with a layer of HfO₂, less this stack's.", "check_against_measurements": "This method missed its check: for six elements, differences between mean shifts were 0.32 V off, where 0.25 was allowed and predicting no change gives 0.44. That supports a large change's direction, and not its size. The other quantities are unchecked. No measured shift was compared for Ag. No measured shift was compared for B.", "limits": "There is no silicon channel, gate metal or fixed charge, and the layer was put at the interface by hand. The potentials have no explicit long-range electrostatics. PET-MAD's energies favour large dipoles more than r²SCAN's do, so it probably exaggerates differences between layers. The slab's free faces can set its gap. The melt's height is fixed by an assumed volume for each oxide, which the added thickness mostly repeats.", "note": "This is one small glass. Its step scatters from glass to glass by 0.6 to 1.2 V, depending on the layer, so only the mean of many is a prediction. A state's shares are as the DFT code divides it among the atoms, and another division would give other shares.", "zero_of_the_shifts": "The blank only adds HfO₂ to HfO₂, which should shift nothing, yet its vacuum step lies 0.26 ± 0.05 V from that of the stack with no layer, for an unknown cause. So the zero of these shifts is unsure by about that much, and those from the blank were mostly more negative than the measured ones.", "threshold_shift_of_all_cells_V": {"mean": -0.777, "standard_error": 0.094, "cells": 124, "mean_from_the_stack_with_no_layer": -0.51}, "r2SCAN": {"vacuum_step_hafnia_less_silica_eV": -1.89, "slab_gap_eV": 2.223, "highest_filled_state_shares": {"O": 0.29, "Si": 0.01, "Hf": 0.01, "Ag": 0.68, "B": 0.0}, "lowest_empty_state_shares": {"O": 0.39, "Si": 0.03, "Hf": 0.03, "Ag": 0.55, "B": 0.0}, "threshold_shift_V": 0.525, "largest_force_left_eV_per_angstrom": 0.097, "dopants": {"Ag": {"effective_coordination_number": 2.34, "oxygen_bond_angstrom": 2.196, "share_of_its_oxygens_on_Si": 0.75, "share_of_its_oxygens_on_Hf": 0.38}, "B": {"effective_coordination_number": 2.98, "oxygen_bond_angstrom": 1.373, "share_of_its_oxygens_on_Si": 0.2, "share_of_its_oxygens_on_Hf": 0.6}}, "Si_O_Si_bridges": 42, "oxygens_on_one_Si": 12, "O_O_bonds": 0}, "structure_from_the_learned_potentials": {"cell_angstrom": [10.5, 10.5, 29.0], "elements": "O O O O O Si Si O Si Si Si Si O O O O O O Si O O O Si O Si Si O Si Si O O O O O O Si O O O O Si O O O O Si Si Si O O O Si Si Si O O O O O O O Si O O O Si O O Si Si O O Hf O O O Hf Hf O O O O Hf O O Hf O O Hf O Hf O O O Hf O O O O O Hf Hf O O O O O O O Hf O O O O O O O Hf Hf Hf Hf O O O O O Hf O O Hf Hf O O Hf Hf O O Hf Hf O Hf Hf O O Ag Ag Ag Ag B Ag O O O O Ag B O O", "tags": "00011101110100101100001110110011101000110001010010101100001001111000111112211211212111211122221112222112222221121112112221112222221211211211122111111111111111", "positions_angstrom": [[0.65, 7.372, 8.896], [7.923, 1.244, 9.125], [8.606, 9.774, 6.112], [5.197, 4.838, 10.019], [2.858, 0.645, 11.268], [7.637, 6.957, 10.278], [7.054, 9.508, 6.555], [6.392, 7.783, 10.937], [8.214, 2.801, 9.486], [4.887, 7.853, 11.506], [3.577, 5.791, 7.487], [0.901, 8.101, 16.695], [9.646, 9.429, 8.42], [1.666, 3.479, 5.56], [9.007, 7.806, 10.432], [0.365, 2.667, 7.658], [2.983, 2.994, 13.432], [2.814, 4.285, 11.215], [6.63, 6.561, 7.29], [2.725, 1.775, 7.182], [2.504, 6.864, 6.888], [7.392, 6.573, 8.735], [5.025, 9.706, 13.939], [0.361, 1.148, 11.557], [6.368, 4.464, 11.107], [6.426, 0.661, 8.862], [5.458, 0.685, 10.154], [2.107, 4.136, 12.659], [10.016, 9.482, 6.852], [9.395, 3.806, 5.787], [9.566, 3.001, 10.333], [8.932, 2.412, 12.942], [4.158, 9.082, 10.808], [0.58, 0.2, 6.669], [1.817, 1.592, 14.948], [1.262, 1.297, 7.671], [8.175, 3.65, 8.1], [7.003, 2.709, 5.861], [7.616, 5.56, 11.098], [3.887, 6.629, 11.265], [0.353, 3.848, 6.511], [1.536, 0.612, 9.1], [5.041, 6.431, 7.579], [5.096, 0.238, 12.68], [3.737, 4.37, 6.741], [8.742, 6.653, 16.474], [5.783, 1.675, 6.17], [3.136, 2.977, 6.176], [2.0, 5.439, 13.574], [4.432, 2.27, 5.443], [6.279, 9.7, 14.952], [7.929, 3.869, 6.514], [3.679, 5.295, 10.341], [1.374, 0.289, 10.669], [6.676, 9.743, 8.128], [6.801, 7.912, 6.385], [5.627, 1.62, 7.805], [6.175, 0.134, 5.728], [4.984, 8.183, 13.153], [0.434, 5.36, 7.128], [0.163, 8.031, 6.435], [10.248, 8.497, 9.628], [0.724, 9.285, 10.669], [5.691, 4.427, 12.548], [10.352, 6.955, 16.277], [0.928, 6.899, 7.341], [2.892, 5.455, 8.918], [7.207, 5.324, 6.403], [4.388, 0.13, 11.209], [10.066, 2.535, 11.827], [0.598, 3.659, 12.365], [8.631, 5.8, 17.878], [8.543, 0.587, 19.333], [1.511, 0.052, 21.544], [10.255, 8.158, 23.554], [8.015, 0.573, 17.365], [3.467, 7.568, 18.112], [3.258, 1.469, 22.027], [3.228, 9.168, 19.555], [8.046, 8.049, 17.077], [6.76, 0.099, 23.499], [1.77, 0.497, 17.911], [10.256, 6.718, 22.03], [2.864, 4.03, 19.673], [6.636, 1.27, 19.915], [8.596, 4.551, 19.475], [5.007, 7.832, 21.74], [2.116, 5.926, 17.636], [1.267, 9.879, 19.515], [0.21, 3.954, 19.277], [5.008, 9.305, 23.129], [8.518, 5.304, 21.545], [3.257, 0.1, 23.5], [8.504, 7.83, 21.743], [1.73, 2.471, 19.091], [4.873, 6.205, 17.942], [7.087, 2.941, 16.11], [6.754, 8.158, 23.557], [5.007, 2.583, 21.737], [6.759, 5.348, 23.499], [5.008, 4.055, 23.128], [2.167, 10.478, 15.977], [3.885, 2.663, 15.575], [10.26, 5.349, 23.504], [3.258, 5.35, 23.502], [3.258, 8.16, 23.555], [8.518, 0.052, 21.545], [1.51, 5.302, 21.545], [10.26, 0.098, 23.502], [1.387, 5.587, 19.403], [0.076, 1.232, 19.859], [8.508, 2.581, 21.742], [3.226, 6.543, 19.938], [9.732, 9.36, 19.42], [8.152, 6.092, 15.14], [1.507, 7.83, 21.744], [4.947, 8.917, 17.739], [6.638, 9.666, 16.931], [3.256, 6.72, 22.029], [6.755, 6.719, 22.03], [1.508, 9.305, 23.13], [1.166, 8.185, 18.316], [7.027, 6.6, 19.97], [0.452, 9.494, 15.968], [5.012, 0.056, 21.544], [10.259, 2.908, 23.552], [8.508, 9.304, 23.129], [6.756, 2.909, 23.553], [1.51, 2.581, 21.74], [1.51, 4.054, 23.129], [8.368, 7.776, 19.19], [3.26, 2.908, 23.554], [10.057, 6.527, 19.92], [4.725, 4.9, 19.343], [6.757, 1.471, 22.029], [3.278, 1.291, 19.9], [7.069, 9.39, 19.173], [8.511, 4.054, 23.129], [4.896, 10.384, 19.399], [6.59, 4.085, 19.283], [6.609, 2.476, 17.88], [10.259, 1.467, 22.028], [5.009, 5.305, 21.543], [8.533, 2.66, 18.765], [8.816, 4.349, 14.003], [8.575, 1.648, 15.009], [3.234, 7.067, 14.291], [6.117, 3.411, 14.335], [3.626, 3.046, 16.892], [6.35, 6.177, 13.872], [6.995, 3.125, 10.498], [5.409, 0.796, 17.648], [4.65, 3.409, 17.733], [2.319, 3.021, 17.274], [1.745, 5.075, 15.688], [2.857, 2.415, 14.639], [3.672, 9.956, 14.757], [2.503, 8.158, 16.259]]}, "structure_after_r2SCAN": {"cell_angstrom": [10.5, 10.5, 29.0], "elements": "O O O O O Si Si O Si Si Si Si O O O O O O Si O O O Si O Si Si O Si Si O O O O O O Si O O O O Si O O O O Si Si Si O O O Si Si Si O O O O O O O Si O O O Si O O Si Si O O Hf O O O Hf Hf O O O O Hf O O Hf O O Hf O Hf O O O Hf O O O O O Hf Hf O O O O O O O Hf O O O O O O O Hf Hf Hf Hf O O O O O Hf O O Hf Hf O O Hf Hf O O Hf Hf O Hf Hf O O Ag Ag Ag Ag B Ag O O O O Ag B O O", "tags": "00011101110100101100001110110011101000110001010010101100001001111000111112211211212111211122221112222112222221121112112221112222221211211211122111111111111111", "positions_angstrom": [[0.65, 7.372, 8.896], [7.923, 1.244, 9.125], [8.606, 9.774, 6.112], [5.222, 4.806, 9.978], [2.856, 0.584, 11.257], [7.632, 6.938, 10.278], [7.054, 9.508, 6.555], [6.367, 7.756, 10.892], [8.221, 2.796, 9.473], [4.856, 7.788, 11.43], [3.577, 5.791, 7.487], [0.803, 7.734, 16.578], [9.646, 9.429, 8.42], [1.666, 3.479, 5.56], [8.996, 7.795, 10.435], [0.365, 2.667, 7.658], [2.926, 2.713, 13.321], [2.868, 4.129, 11.148], [6.63, 6.561, 7.29], [2.725, 1.775, 7.182], [2.504, 6.864, 6.888], [7.392, 6.573, 8.735], [4.976, 9.547, 13.892], [0.352, 1.089, 11.528], [6.367, 4.44, 11.097], [6.426, 0.661, 8.862], [5.468, 0.653, 10.165], [2.144, 3.941, 12.58], [10.016, 9.482, 6.852], [9.395, 3.806, 5.787], [9.599, 2.979, 10.273], [8.893, 2.297, 12.819], [4.138, 9.028, 10.742], [0.58, 0.2, 6.669], [1.722, 1.269, 14.791], [1.262, 1.297, 7.671], [8.175, 3.65, 8.1], [7.003, 2.709, 5.861], [7.603, 5.549, 11.112], [3.865, 6.551, 11.23], [0.353, 3.848, 6.511], [1.536, 0.612, 9.1], [5.041, 6.431, 7.579], [5.05, 0.128, 12.681], [3.737, 4.37, 6.741], [8.656, 6.299, 16.38], [5.783, 1.675, 6.17], [3.136, 2.977, 6.176], [2.126, 5.223, 13.524], [4.432, 2.27, 5.443], [6.24, 9.499, 14.888], [7.929, 3.869, 6.514], [3.692, 5.209, 10.313], [1.378, 0.246, 10.653], [6.676, 9.743, 8.128], [6.801, 7.912, 6.385], [5.627, 1.62, 7.805], [6.175, 0.134, 5.728], [4.948, 8.07, 13.074], [0.434, 5.36, 7.128], [0.163, 8.031, 6.435], [10.236, 8.482, 9.624], [0.73, 9.247, 10.662], [5.646, 4.365, 12.51], [10.262, 6.578, 16.16], [0.928, 6.899, 7.341], [2.892, 5.455, 8.918], [7.207, 5.324, 6.403], [4.38, 0.065, 11.185], [10.067, 2.479, 11.756], [0.601, 3.585, 12.307], [8.546, 5.416, 17.762], [8.444, 0.185, 19.241], [1.406, -0.411, 21.447], [10.151, 7.694, 23.457], [7.902, 0.194, 17.299], [3.376, 7.163, 18.007], [3.154, 1.005, 21.93], [3.126, 8.738, 19.449], [7.97, 7.687, 16.996], [6.655, -0.364, 23.402], [1.661, 0.09, 17.802], [10.152, 6.254, 21.933], [2.76, 3.6, 19.57], [6.535, 0.85, 19.829], [8.498, 4.149, 19.359], [4.902, 7.368, 21.643], [2.033, 5.504, 17.548], [1.177, 9.461, 19.405], [0.119, 3.536, 19.168], [4.903, 8.842, 23.032], [8.414, 4.84, 21.448], [3.153, -0.364, 23.403], [8.4, 7.366, 21.646], [1.625, 2.05, 18.995], [4.766, 5.78, 17.825], [6.942, 2.577, 16.012], [6.649, 7.694, 23.46], [4.903, 2.12, 21.64], [6.654, 4.885, 23.402], [4.903, 3.591, 23.03], [2.018, 10.16, 15.851], [3.79, 2.311, 15.464], [10.156, 4.885, 23.407], [3.153, 4.887, 23.405], [3.154, 7.696, 23.458], [8.414, -0.412, 21.448], [1.405, 4.839, 21.448], [10.155, -0.366, 23.405], [1.288, 5.161, 19.303], [-0.02, 0.805, 19.768], [8.404, 2.117, 21.645], [3.133, 6.11, 19.834], [9.633, 8.948, 19.321], [8.005, 5.789, 15.051], [1.402, 7.367, 21.646], [4.885, 8.482, 17.658], [6.553, 9.28, 16.85], [3.152, 6.256, 21.932], [6.651, 6.256, 21.933], [1.404, 8.841, 23.032], [1.058, 7.773, 18.207], [6.937, 6.176, 19.873], [0.342, 9.121, 15.854], [4.908, -0.407, 21.447], [10.155, 2.444, 23.454], [8.404, 8.84, 23.032], [6.652, 2.446, 23.456], [1.406, 2.117, 21.643], [1.406, 3.59, 23.032], [8.269, 7.373, 19.105], [3.156, 2.445, 23.457], [9.952, 6.09, 19.829], [4.619, 4.475, 19.222], [6.652, 1.007, 21.932], [3.152, 0.843, 19.811], [6.974, 8.985, 19.092], [8.407, 3.591, 23.032], [4.805, 9.948, 19.294], [6.493, 3.69, 19.173], [6.517, 2.074, 17.773], [10.155, 1.004, 21.93], [4.904, 4.841, 21.446], [8.437, 2.261, 18.678], [8.642, 4.131, 13.886], [8.377, 1.356, 14.774], [3.369, 6.817, 14.243], [5.966, 3.228, 14.269], [3.524, 2.639, 16.791], [6.099, 6.059, 13.983], [7.022, 3.11, 10.505], [5.309, 0.381, 17.57], [4.542, 2.977, 17.65], [2.221, 2.585, 17.178], [1.88, 4.801, 15.576], [2.77, 2.095, 14.509], [3.619, 9.691, 14.731], [2.41, 7.801, 16.167]]}, "run_times": ["melt and quench of 2 cells with the learned potential PET-MAD, 64 runs (158 atoms): 3,214 to 6,331 s each on 4 vCPUs (AMD EPYC, Intel Xeon).", "r²SCAN relaxation, 126 runs (158 atoms): 135 to 856 s each on 16 vCPUs (AMD EPYC, Intel Xeon).", "HSE06 single point, 4 runs (158 atoms): 378 to 540 s each on 16 vCPUs (AMD EPYC)."]}